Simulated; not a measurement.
{"step": "C2H5* → CH3* + CH2*", "face": "Al₃Ti(110)", "about": "Part of a network of reactions for the thermal atomic layer deposition of Al3Ti on itself. The slab was cut from the crystal at rev-vdW-DF2's lattice (a = 3.833, c = 8.610 Å), and is 8.1 Å thick, with its lowest 57% of atoms held and Al outermost. In rev-vdW-DF2 it had the lowest surface energy of 23 endings of 9 low-index faces that aren't polar, each in its smallest cell, at chemical potentials midway between those of the film's equilibria with its two neighbouring solids. In rev-vdW-DF2's tests of this slab with Cl, CO and an adatom, a finer k-mesh than the energies' moved an energy of adsorption by up to 0.03 eV (1.9%), a wider cell (where the site was the same) by 0.007 eV (0.5%), and more held layers by 0.07 eV (4.5%), where the percentages are of those energies' mean size.", "method": "Plane-wave PAW DFT in our DFT code. rev-vdW-DF2 made the structures and vibrations, from starts that learned potentials proposed, and r²SCAN+rVV10, optB88-vdW and RPBE are single points on those structures. optB88-vdW is close kin to rev-vdW-DF2, so their agreement shows little, and RPBE has no dispersion, so it binds large fragments too weakly. A star marks what is adsorbed. Each fragment is alone in its cell on a clean face, where a film that grows is crowded and rough. Energies are electronic, with no zero-point energy unless they say so. The slab is Al66Ti18, with its lowest 48 atoms held, in a cell of 1.40 nm² by 25 Å, with a dipole correction. Its k-mesh is 2×2 shifted for structures and 3×3 shifted for energies, which are extrapolated from a Gaussian smearing of 0.2 eV. Each energy had a search for lower electronic states. rev-vdW-DF2's also tested for a magnet, and the other methods have spin only where it found one. Wavenumbers are with the slab held still, so by the reduced mass the stretch of a bond to one of its atoms is too low, by up to about half where that atom is much the lighter. Reactants and products are each at their lowest found, and apart, from runs that aren't among those timed here. Atoms count as bonded within 1.22 times the sum of their covalent radii plus 0.1 Å, and hollows of different stacking aren't told apart.", "search": "The learned potential PET-MAD began 18 scans and 40 guesses with the bonds half made, and refined the lowest, which it also tried at 24 other places. Another learned potential climbed from 32 copies of the lowest tops. DFT tried 4 of the lowest paths, and a lower one may exist. Moves between sites and conformers are taken to be faster than the step. One calculator jumped between all these structures, which is the likely cause of any warning on its trajectory's energy.", "known_errors": ["Against 15 barriers of small molecules on Ru, Rh, Ir and NiAl, derived from measurements (three are those of functionals that match molecular beams, one of them RPBE), the mean absolute error was 0.41 eV (46% of the mean size) in rev-vdW-DF2, 0.50 (55%) in r²SCAN+rVV10, 0.35 (39%) in optB88-vdW and 0.16 (18%) in RPBE. On average rev-vdW-DF2 put the 7 from the gas 0.56 eV (77%) too low, the 5 splittings on the surface 0.29 eV (31%) too low and the 3 recombinations 0.28 eV (22%) too high. In rev-vdW-DF2, 29 differences between them of over 0.2 eV (0.87 on average) were 58% off, and 86% had the right sign. So rev-vdW-DF2 missed our pass mark (0.2 eV and 25%, with differences under 50% off and 85% right in sign). RPBE met it. Trends between faces are barely tested. No measured case had a halogen, a precursor or a large ligand, or was on Mo or a silicide.", "A random 162 steps were searched again on PET-MAD alone, about three times as hard and from another seed. In rev-vdW-DF2 its top was over 0.1 eV lower (about 14% of a typical barrier) in 24, and that much higher in 11. Only 10 of the lower ones were converged saddles that lead to the products, and those were at most 0.5 eV lower.", "As a test of the program alone, VASP made r²SCAN+rVV10 single points on the same structures for 1099 steps of smaller fragments without spin. Its barriers differed from our DFT code's by a mean 0.004 eV (0.6% of their mean size), and by at most 0.03."], "outcome": "The top is a saddle that was converged on DFT's forces, with a negative curvature along its mode. DFT relaxations from its two sides gave the structures before and after it. Those could stop at 0.05 eV/Å, so either may be a shelf and no true minimum.", "top_above_the_reactants_eV": {"rev-vdW-DF2": 1.63, "r²SCAN+rVV10": 1.63, "optB88-vdW": 1.68, "RPBE": 1.9, "range": "0.27 eV, 16% of their mean size (0.05 eV without RPBE)"}, "reaction_energy_eV": {"rev-vdW-DF2": 0.15, "r²SCAN+rVV10": 0.12, "optB88-vdW": 0.11, "RPBE": 0.33, "range": "0.22 eV, 124% of their mean size (0.04 eV without RPBE)", "signs": "agree"}, "rates": {"about": "By transition-state theory, at kT/h over the highest in free energy of the top and the two sides, with no tunnelling, diffusion or count of equivalent paths. Where two fragments meet, a constant is per site, and is to be multiplied by both coverages. The adsorbate's atoms vibrate harmonically on a rigid slab, with imaginary modes and those under 50 cm⁻¹ raised to that, which understates the entropy of what is loosely bound.", "°C": [200, 300, 400], "forward": {"rev-vdW-DF2_zero_point_change_to_the_top_eV": -0.14, "rev-vdW-DF2_prefactor_over_the_top_at_300_°C_per_s": "2.8e+12", "log10_rate_constant_per_s": {"rev-vdW-DF2": [-3.5, -0.7, 1.4], "r²SCAN+rVV10": [-3.5, -0.6, 1.4], "optB88-vdW": [-4.1, -1.1, 1.0], "RPBE": [-6.3, -3.0, -0.6], "range": [2.8, 2.4, 2.0], "range_without_RPBE": [0.6, 0.5, 0.4]}}, "backward": {"rev-vdW-DF2_zero_point_change_to_the_top_eV": 0.02, "rev-vdW-DF2_prefactor_over_the_top_at_300_°C_per_s": "1.6e+12", "log10_rate_constant_per_s": {"rev-vdW-DF2": [-3.8, -1.0, 1.0], "r²SCAN+rVV10": [-4.1, -1.2, 0.8], "optB88-vdW": [-4.8, -1.8, 0.3], "RPBE": [-4.7, -1.7, 0.3], "range": [1.0, 0.8, 0.7], "range_without_RPBE": [1.0, 0.8, 0.7]}}}, "in_rev-vdW-DF2": {"apart": {"C2H5*": "C to 1 Al", "CH2*": "C to 2 Al and 1 Ti", "CH3*": "C to 1 Al"}, "along_the_path": {"before": {"eV_against_the_top_on_the_structures_mesh": -1.66, "parting_C1–C4_Å": 1.53, "bonded": "C to 1 Al"}, "top": {"eV_against_the_top_on_the_structures_mesh": 0.0, "parting_C1–C4_Å": 2.2, "bonded": "C to 2 Al and 1 Ti; C to 1 Al"}, "after": {"eV_against_the_top_on_the_structures_mesh": -1.44, "parting_C1–C4_Å": 3.33, "bonded": "C to 2 Al and 1 Ti; H to 1 Ti; C to 1 Al"}}, "at_the_top": {"bonds_to_the_slab_Å": {"C1–Al(s)": [2.05, 2.09], "C1–Ti(s)": [2.42], "C4–Al(s)": [2.25]}, "own_bonds_Å": {"C1–H2": 1.1, "C1–H3": 1.12, "C4–H5": 1.1, "C4–H6": 1.09, "C4–H7": 1.1}, "bader_charge_e": -1.35, "bader_charges_e": {"C1": -1.16, "H2": 0.05, "H3": 0.04, "C4": -0.36, "H5": 0.03, "H6": 0.03, "H7": 0.03}, "work_function_eV": {"clean": 4.3, "with_it": 3.96}, "d_band_centre_of_the_bonded_atoms_when_clean_eV": 1.23, "largest_move_of_a_slab_atom_Å": 0.19, "wavenumbers_cm-1": "484i 66 106 169 281 339 384 458 622 704 779 943 1115 1301 1364 1403 2682 2934 2967 3045 3081", "structure_Å": "C1 0.00 0.00 0.98; H2 -0.65 -0.17 1.85; H3 0.24 1.09 1.02; C4 1.59 -0.67 2.34; H5 1.93 -1.71 2.48; H6 0.89 -0.42 3.13; H7 2.42 0.05 2.32; Ti(s) 0.10 1.11 -1.16; Al(s) -1.36 -1.08 -0.11; Al(s) 1.56 -1.11 0.14"}}, "run_times": ["a search for a fragment's poses with the learned potential PET-MAD (91 atoms): 282 s on 16 vCPUs (Intel Xeon).", "a search for a step's saddles with the learned potential PET-MAD (91 atoms): 1,643 s on 16 vCPUs (Intel Xeon).", "rev-vdW-DF2 search for a saddle and its ends in our DFT code, with the learned potential PET-MAD choosing the steps, 2 runs (91 atoms): 447 to 689 s each on 16 vCPUs (AMD EPYC, Intel Xeon).", "rev-vdW-DF2 relaxation of a slab in our DFT code (84 atoms): 22 s on 16 vCPUs (AMD EPYC).", "rev-vdW-DF2 single point on a slab in our DFT code, with a search for lower electronic states, 3 runs (84 to 91 atoms): 16 to 228 s each on 16 vCPUs (AMD EPYC).", "r²SCAN+rVV10 single point on a slab in our DFT code, with a search for lower electronic states, 2 runs (84 to 91 atoms): 87 to 317 s each on 16 vCPUs (AMD EPYC, Intel Xeon).", "optB88-vdW single point on a slab in our DFT code, with a search for lower electronic states, 2 runs (84 to 91 atoms): 23 to 75 s each on 16 vCPUs (AMD EPYC, Intel Xeon).", "RPBE single point on a slab in our DFT code, with a search for lower electronic states, 2 runs (84 to 91 atoms): 21 to 46 s each on 16 vCPUs (AMD EPYC).", "searches for saddles and their ends with a learned potential, and not DFT (91 atoms): 16 s on one shared H100.", "rev-vdW-DF2 force constants of an adsorbate by finite differences in our DFT code, 2 runs (91 atoms): 362 to 682 s each on 16 vCPUs (Intel Xeon)."]}